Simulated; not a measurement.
{"formula": "NaTlNpF6", "space_group": "P-31c", "property": "refractive index and optical absorption", "method": {"name": "r²SCAN by independent particles, moved to HSE06's gap, without excitons, local fields, phonons or spin–orbit coupling", "program": "dft", "known_error": "We have no test on magnets, and in our tests on 54 other crystals with direct gaps over 1.2 eV, it missed the refractive index measured below the gap by 3% on average."}, "notes": ["Spin–orbit coupling, which is left out, splits a partly filled f shell, and may change the gap and this spectrum markedly.", "The onsets share the error of HSE06's gap. We have no test on such magnets, and in our tests on four magnetic dioxides of actinides HSE06 missed the measured gap by 0.3 eV on average.", "The remaining notes are on the crystal's structure and ground state.", "A partly filled 5f shell has several states in r²SCAN, and a calculation can end in one that is up to 0.1 eV per atom above the lowest, with another gap and another ranking of the magnetic orders.", "The ground state's moments on neptunium are the spins alone, without the orbital moments that spin–orbit coupling brings. The real moments on neptunium, and their order, may be quite different, or they may vanish.", "r²SCAN puts the filled 5f levels of neptunium too high and the empty ones too low, so the real gap may be much wider than r²SCAN's, as it was by 1.5 to 2 eV in our tests of three dioxides.", "With spin–orbit coupling a gap in r²SCAN is usually too narrow, so it needn't be nearer the real one than the gap without.", "r²SCAN can choose the wrong magnetic order, or give one to a crystal that really has none."], "caution": "Some of these results are doubtful; see the notes after them.", "structure": {"cell": {"a": 6.058, "c": 11.343}, "sites": [["Na", "2c", "1/3", "2/3", 0.25], ["Tl", "2b", 0, 0, 0], ["Np", "2d", "2/3", "1/3", 0.25], ["F", "12i", 0.017, 0.3803, 0.6471]], "relaxed_in": "r²SCAN", "starting_structure": "a calculated one from the Alexandria database"}, "values": {"refractive_index_at_long_wavelengths": 1.5, "electronic_permittivity": 2.26, "refractive_index_at_589_nm": 1.52, "refractive_index_at_589_nm_by_polarisation": {"across c": 1.52, "along c": 1.51}, "birefringence_at_long_wavelengths": 0.014, "birefringence_at_589_nm": 0.014, "abbe_number": 57, "onset_of_direct_absorption_at_1_per_μm_eV": 6.26, "onset_above_band_gap_eV": 2.1, "onset_of_direct_absorption_at_10_per_μm_eV": 8.09, "direct_absorption_at_589_nm_per_μm": 0, "efficiency_of_an_ideal_solar_cell_0.5_μm_thick_by_direct_absorption_percent": 0.0}, "ground_state": {"method": "r²SCAN", "program": "dft", "energy_above_hull_meV_per_atom": 64, "magnetic_order": "antiferromagnetic"}, "notes_on_the_results": {"notes": ["Every transition is moved up by 2.13 eV, which makes the least direct gap 4.16 eV, as in HSE06. That is also its band gap.", "The transition across r²SCAN's least direct gap is forbidden or nearly so: its Kane energy 2|p|²/m is under 0.01 eV. No transition at that point up to 3.0 eV higher has a mean Kane energy of 1 eV.", "Direct absorption that is under 1 per μm, but can still matter in a thick piece, begins at the least direct gap of 4.16 eV.", "The polarisations' onsets lie close together: their spread, from where one reaches 1 per μm to where all do, is 0.03 eV.", "Up to 11 eV, the mean ε₂, smoothed by 0.1 eV, has peaks of 0.22 at 6.4 eV, 3.0 at 8.6 eV and 3.8 at 9.6 eV.", "The shift exceeds the gap that it corrects, so the strength of the absorption near the edge is uncertain. Where that absorption is strong, the index is uncertain too, even at long wavelengths. In a magnet one shift for all transitions is crude, and those within an ion's own shell, which colour many such crystals, are missing. With Tl and Np, spin–orbit coupling could lower the edge by anything from almost nothing to about 1.2 eV, and no value from this spectrum is corrected for that. If p, d or f levels of Tl and Np form a band edge, spin–orbit coupling mixes them, which can brighten a weak or forbidden transition, though not one that parity forbids. r²SCAN misplaces the f levels of Np, so the transitions from or to them are unreliable.", "The remaining notes are on the crystal's structure and ground state.", "The ground state's band edges weren't searched for again with spin–orbit coupling, so its gap with that may be too wide."]}, "run_times": {"this_property": ["HSE06 single point with band energies, 2 runs (36 atoms, 12 k-points, bands at 8 k-points, spin-polarised): 12 to 17 min each on 32 vCPUs (Intel Xeon).", "PBEsol+U single point, 2 runs (36 atoms, 4 k-points, spin-polarised): 42 s to 2.2 min each on 4 vCPUs (Intel Xeon).", "PBEsol+U search for the lowest filling of the orbitals (36 atoms, 4 k-points, spin-polarised, light settings): 14 min on 4 vCPUs (Intel Xeon).", "r²SCAN single point with independent-particle optics (36 atoms, 54 k-points, 186 empty bands, k·p interpolation between the k-points, spin-polarised): 58 min on 16 vCPUs (Intel Xeon).", "r²SCAN single point with independent-particle optics (36 atoms, 54 k-points, 1 k-point for the optics, 105 empty bands, spin-polarised): 9.0 min on 32 vCPUs (Intel Xeon).", "Together these used 37 vCPU-hours."]}}